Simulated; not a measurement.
{"formula": "InAl3P4", "space_group": "P-43m", "property": "Seebeck coefficient against doping and temperature", "of": {"carriers": "holes"}, "method": {"name": "Boltzmann equation at a constant relaxation time, on HSE06's bands with spin–orbit coupling, as our own script fitted them to its levels and r²SCAN's", "program": "The DFT code and BoltzTraP2 26.3.1"}, "notes": ["BoltzTraP2 interpolated the bands from 138 k-points that symmetry leaves distinct, and misses further points near the edges by about 2 meV.", "Each mass is that of one parabolic band with as many holes and the same conductivity or Seebeck coefficient.", "While one sign of carrier conducts, the coefficient depends on how the relaxation time changes with energy, and not on its length. The second set of values has scattering in proportion to the density of states, which in doped crystals missed measurements by more, nearly always falling short, and sometimes had the wrong sign.", "Doping only moves the Fermi level in the static crystal's bands, which is crude at 10²¹ per cm³. Phonon drag and polarons are left out, and whether the crystal can be so doped or so heated isn't calculated.", "The remaining notes are on the crystal's structure and ground state.", "The gap in r²SCAN is typically 20 to 30% too narrow, by our tests."], "caution": "Some of these results are doubtful; see the notes after them.", "values": {"net_doping_per_cm3": [1e+18, 1e+19, 1e+20, 1e+21], "seebeck_coefficient_microvolt_per_K": {"300 K": [584, 388, 204, 65], "600 K": [684, 486, 292, 118], "900 K": [738, 540, 343, 159]}, "seebeck_coefficient_with_scattering_by_density_of_states_microvolt_per_K": {"300 K": [502, 309, 145, 46], "600 K": [622, 424, 236, 85], "900 K": [682, 484, 290, 117]}, "conductivity_over_relaxation_time_1e18_per_ohm_m_s": {"300 K": [0.038, 0.38, 3.9, 41], "600 K": [0.04, 0.4, 4.0, 41], "900 K": [0.04, 0.4, 4.0, 41]}, "fermi_level_below_the_valence_band_top_eV": {"300 K": [-0.1, -0.04, 0.03, 0.18], "600 K": [-0.27, -0.15, -0.02, 0.17], "900 K": [-0.45, -0.27, -0.09, 0.15]}, "conductivity_mass_in_electron_masses": {"300 K": [0.74, 0.74, 0.73, 0.68], "600 K": [0.71, 0.71, 0.7, 0.69], "900 K": [0.7, 0.7, 0.7, 0.69]}, "seebeck_mass_in_electron_masses": {"300 K": [2.0, 2.0, 2.1, 2.2], "600 K": [2.2, 2.2, 2.2, 2.2], "900 K": [2.2, 2.2, 2.2, 2.2]}, "highest_power_factor_over_relaxation_time_1e10_W_per_m_K2_s": {"300 K": 20, "600 K": 58, "900 K": 100}, "doping_at_that_power_factor_per_cm3": {"300 K": 4e+20, "600 K": 8e+20, "900 K": 1e+21}, "seebeck_coefficient_at_that_power_factor_microvolt_per_K": {"300 K": 111, "600 K": 131, "900 K": 159}, "gap_of_these_bands_eV": 2.36}, "structure": {"cell": {"a": 5.58}, "sites": [["In", "1a", 0, 0, 0], ["Al", "3c", 0, 0.5, 0.5], ["P", "4e", 0.261, 0.261, 0.261]], "relaxed_in": "r²SCAN", "starting_structure": "an ordered model of a disordered alloy, made by putting other elements into a structure from the Materials Project or the Crystallography Open Database and relaxing it with the learned potential PET-OMat"}, "ground_state": {"method": "r²SCAN", "program": "dft", "energy_above_hull_meV_per_atom": 12, "magnetic_order": "none"}, "notes_on_the_results": {"notes": ["The bands are r²SCAN's, corrected by a fit to HSE06's own levels at 54 k-points. Near the edges the fit misses a point that is left out of it by about 3 meV, on average.", "The bands have a gap of 2.36 eV, against a gap of 2.02 eV in r²SCAN with spin–orbit coupling.", "Within 0.3 eV of their top, the valence bands have maxima at Γ (one valley, shared by 2 bands) and at Γ (one valley, 0.10 eV lower).", "The highest power factor is sought among the dopings of 10¹⁷ to 10²¹ per cm³ that give the coefficient the carriers' own sign, and leave the Fermi level within 0.5 eV of the gap. At 900 K it is still rising at one of those limits."], "on_the_method": {"known_error": "In our only tests with gaps over 1 eV in r²SCAN, on three oxides and TiCoSb, whose gaps reach 2.2 eV, it fell short of all 14 measured coefficients, typically by a third."}}, "run_times": {"this_property": ["r²SCAN+SOC single point with band energies, 2 runs (8 atoms, 54 k-points): 5 s (bands at 6 k-points) and 17 s (bands at 19 k-points) on 4 vCPUs (AMD EPYC).", "r²SCAN+SOC single point with band energies, 2 runs (8 atoms, 54 k-points): 15 s (bands at 99 k-points) and 16 s (bands at 77 k-points) on 16 vCPUs (AMD EPYC).", "Gaussian-process model of a hybrid's correction to the bands, 3 runs: 2 s each on 4 vCPUs (AMD EPYC), summing to 6 s.", "HSE06+SOC single point with band energies, 2 runs (8 atoms, 32 k-points, light settings): 1.7 min (bands at 20 k-points) and 2.1 min (bands at 28 k-points) on 16 vCPUs (AMD EPYC).", "BoltzTraP2, band interpolation and Boltzmann transport (8 atoms, 30 bands, 138 irreducible k-points): 9 s on 4 vCPUs (AMD EPYC).", "BoltzTraP2, band interpolation and search for valleys (8 atoms, 30 bands, 138 irreducible k-points): 4 s on 4 vCPUs (AMD EPYC).", "Together these used 71 vCPU-minutes."]}}